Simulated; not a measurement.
{"formula": "LaY2ScS6", "space_group": "R3", "property": "orbital make-up of the electronic states", "method": {"name": "r²SCAN+rVV10, with Löwdin's projections of the states", "program": "our DFT code", "known_error": "In our tests on 61 crystals, our DFT code and VASP agreed within 0.05 eV on a centre and 1 point on a share nine times in ten, but another choice of orbitals often changes a share by 10 to 60% of itself, and typically moves a centre by 0.1 eV, or by 0.3 for an early metal's d and 0.7 for a metal's p."}, "notes": ["Our DFT code projects the states on free atoms' orbitals, made orthogonal by Löwdin's method, and our own script averages over energy, so counts and shares are approximate.", "A shell's centre is the mean energy of the middle 80% of its filled states, over all its element's atoms, and its marks are the means around their 10% and 90% points. Its count includes its share of the bonds, so a formally empty shell has one too.", "The shares of the highest filled and the lowest empty state are means over any states that are degenerate with them. Those within 0.3 eV can differ, since a flatter band nearby can outweigh that state.", "The rest of the states lies in shells that aren't named, such as most elements' outer s, or in no orbital, as between the atoms. Most metals' empty p shells aren't projected on, so their neighbours' counts and shares take in part of that weight.", "The d shells of La, Y and Sc are wide enough to take in part of the neighbours' states, so their weight in the filled states can be too high.", "The f shell of La is empty in the free atom, so its count is mixed in from other states, and its weight in the filled states depends much on the projection.", "r²SCAN puts the empty f levels of La too low, so their share of the lowest empty states can be too high.", "The remaining notes are on the crystal's structure and ground state.", "The gap in r²SCAN+rVV10 is typically 20 to 30% too narrow, by our tests."], "structure": {"cell": {"a": 6.886, "c": 18.287}, "sites": [["La", "3a", 0, 0, 0], ["Y", "3a", 0, 0, 0.2064], ["Y", "3a", 0, 0, 0.7155], ["Sc", "3a", 0, 0, 0.5141], ["S", "9b", 0.0107, 0.362, 0.7784], ["S", "9b", 0.0606, 0.6923, 0.2758]], "relaxed_in": "r²SCAN+rVV10", "starting_structure": "a calculated one from the Alexandria database"}, "values": {"filled_shells": {"La 5d": {"electrons_per_atom": 1.7, "centre_eV": null, "lower_mark_eV": null, "upper_mark_eV": -0.9}, "La 4f": {"electrons_per_atom": 0.2, "centre_eV": -1.1, "lower_mark_eV": -4.6, "upper_mark_eV": -0.2}, "Y 4d": {"electrons_per_atom": 1.7, "centre_eV": null, "lower_mark_eV": null, "upper_mark_eV": -0.9}, "Sc 3d": {"electrons_per_atom": 1.5, "centre_eV": null, "lower_mark_eV": null, "upper_mark_eV": -0.8}, "S 3p": {"electrons_per_atom": 4.8, "centre_eV": -1.59, "lower_mark_eV": -3.0, "upper_mark_eV": -0.4}}, "shares_within_0.3_eV_of_the_valence_band_top_percent": {"S 3p": 91, "Y 4d": 3, "La 4f": 1, "La 5d": 1, "Sc 3d": 1, "the rest": 3}, "shares_within_0.3_eV_of_the_conduction_band_bottom_percent": {"Sc 3d": 39, "Y 4d": 30, "La 5d": 17, "S 3p": 5, "La 4f": 4, "the rest": 6}, "shares_of_the_highest_filled_state_percent": {"S 3p": 92, "Y 4d": 2, "La 4f": 2, "La 5d": 1, "Sc 3d": 1, "the rest": 2}, "shares_of_the_lowest_empty_state_percent": {"Sc 3d": 36, "Y 4d": 33, "La 5d": 20, "S 3p": 3, "La 4f": 2, "the rest": 6}}, "ground_state": {"method": "r²SCAN+rVV10", "program": "our DFT code", "energy_above_hull_meV_per_atom": 95, "magnetic_order": "none"}, "notes_on_the_results": {"notes": ["Part of La 5d lies far down, among the s bands, which pull its lower mark down to −11.3 eV, and can pull its centre too, which comes out at −3.01 eV, so neither is given as a value.", "Part of Y 4d lies far down, among the s bands, which pull its lower mark down to −11.2 eV, and can pull its centre too, which comes out at −3.09 eV, so neither is given as a value.", "Part of Sc 3d lies far down, among the s bands, which pull its lower mark down to −8.1 eV, and can pull its centre too, which comes out at −2.19 eV, so neither is given as a value.", "Energies are from the valence-band top, and states are counted down to −12 eV, or −17 for La 5d, Y 4d, Sc 3d and S 3p. A shell may have gaps between its marks, so its centre is a mean and needn't be a level. Weight in a distant band can pull a mark far out, and the centre too."]}, "run_times": {"this_property": ["Our DFT code, r²SCAN+rVV10 single point with density of states (10 atoms, 5×5×5 k-mesh, 10×10×10 k-mesh for the density of states): 30 s on 16 vCPUs (AMD EPYC)."]}}